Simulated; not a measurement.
{"formula": "TlFe2AuI8", "space_group": "C2/m", "property": "Mössbauer parameters", "of": {"nucleus": "197Au"}, "method": {"name": "r²SCAN+rVV10", "program": "dft", "known_error": "Those of linear gold(I) were 11 to 38% too small, and those of square-planar gold(III) up to 1.9 mm/s off, most of all where the measured one is near zero. These runs use the DFT code's usual PAW data, as the ground state did."}, "notes": ["The hyperfine field rests on the calculated magnetic order, leaves out its orbital and dipolar parts, which can be as large, and isn't given as a value. It has hardly been tested at this nucleus, and may be several times off.", "Spin–orbit coupling is left out, which can move the gradients at and beside Tl, Au and I. In our tests it moved some heavy elements' by next to nothing, and Bi's in Bi₂Se₃ by over half.", "The gradients are those of the magnetic state, whose order, uneven filling of the orbitals or slight distortion can give a site a gradient or an asymmetry that the structure's symmetry forbids.", "The line was fitted to shifts from −1.47 to +2.45 mm/s, so one outside that range may be further off.", "The remaining notes are on the crystal's structure and ground state.", "In our tests on five chlorides and bromides, the gap in r²SCAN with a U was up to 1.5 eV too narrow.", "r²SCAN+U+rVV10 can choose the wrong magnetic order, or give one to a crystal that really has none."], "caution": "The crystal's structure or ground state is in some doubt; see the notes after the results.", "values": {"sites": {"Au": {"isomer_shift_mm_per_s": null, "quadrupole_splitting_mm_per_s": -1.48, "Vzz_1e21_V_per_m2": -13.4, "asymmetry": 0.46, "Vzz_axis": "along a (towards a neighbouring I)", "contact_hyperfine_field_T": null}}}, "structure": {"cell": {"a": 11.28, "b": 8.462, "c": 9.977, "beta": 96.46}, "sites": [["Tl", "2a", 0, 0, 0], ["Fe", "4i", 0.3802, 0, 0.7299], ["Au", "2c", 0, 0, 0.5], ["I", "4i", 0.242, 0, 0.5037], ["I", "4i", 0.2956, 0, 0.9556], ["I", "8j", -0.017, 0.2571, 0.2759]], "relaxed_in": "r²SCAN+U+rVV10 (U = 2.5 eV on Fe)", "starting_structure": "a calculated one from the Alexandria database"}, "ground_state": {"method": "r²SCAN+U+rVV10", "program": "dft", "energy_above_hull_meV_per_atom": 130, "magnetic_order": "antiferromagnetic"}, "notes_on_the_results": {"notes": ["The parameters are for atoms at rest. Velocities are for the γ ray of 77.3 keV. They are calculated without the U, on the structure and in the magnetic order that r²SCAN+U+rVV10 gave. The splitting has the sign of eQVzz, for the ground level's tabulated quadrupole moment Q of +547 mb (Stone, IAEA, INDC(NDS)-0833, 2021).", "At Au the isomer shift comes out as −2.75 mm/s.", "At Au the calculation gives a contact hyperfine field of size 133.2 T.", "By Löwdin's projections in the DFT code, Au's d orbitals hold 9.78 electrons, and dxy + dx²−y² − (dxz + dyz)/2 − dz² is +0.11, with z along the axis of Vzz. These counts move charge from anions to cations, so they compare only between sites with like neighbours, and to about 0.03 electron. A positive imbalance makes Vzz more positive, but uneven p orbitals, which aren't counted, often outweigh it.", "The isomer shift is against a source in Pt, from the density at the nucleus by a straight line that is fitted to the measured shifts of 12 sites. It misses those by nearly a fifth of their range, so the shift isn't given as a value.", "The remaining notes are on the crystal's structure and ground state.", "The crystal's relaxation moved far from the starting structure.", "The electrons with a U may settle in several states, and this is the lowest that a search found in this cell.", "The ground state's band edges weren't searched for again with spin–orbit coupling, so its gap with that may be too wide."]}, "run_times": {"this_property": ["r²SCAN+rVV10 single point with electric field gradients (24 atoms, 48 k-points, spin-polarised): 58 s on 16 vCPUs (Intel Xeon).", "r²SCAN+rVV10 single point, 3 runs (24 atoms, spin-polarised): from 2.1 min (12 k-points) to 4.5 min (48 k-points) on 16 vCPUs (Intel Xeon), summing to 10 min.", "Together these used 3.0 vCPU-hours."]}}